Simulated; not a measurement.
{"material": "amorphous Ti₀.₇Al₀.₃O₁.₃₅N₀.₃₄ on GaN", "family": "amorphous insulators on GaN and silicon carbide", "design": {"channel": "GaN", "host": "Ti", "guest": "Al", "share": 0.3, "nitrogen": 0.2}, "what": "one periodic stack of amorphous Ti₀.₇Al₀.₃O₁.₃₅N₀.₃₄ and GaN(0001), with two interfaces", "formula": "Al13Ga120Ti31H18N137O65", "method": "Quenched from the melt with the learned potential PET-MAD, and partly relaxed in r²SCAN with the channel's inner planes held. The barriers use this stack's line-up, HSE06 edges for the channel, and dielectric-dependent PBE0 edges for the vibrating glass. The channel is two mirrored halves, whose backs are capped with hydrogen and face each other across a gap.", "check_against_measurements": {"summary": "Barriers for holes were compared with 18 photoemission values from three groups, mostly of simple oxides on GaN. A change of insulator within one group's values was 0.63 eV off, against 1.03 eV for predicting no change, but among the metal oxides alone it was hardly better than predicting no change. Barriers for electrons failed the same check (1.6 eV off, no better than no change), and oxynitrides, the interface's own dipole and the other properties are unchecked.", "properties": {"barrier for holes": {"bar": "missed, with an error in a change of 0.63 eV, where 0.5 was allowed and predicting no change gives 1.03", "least_change_taken_as_resolved": "0.65 eV"}}, "failed": {"barrier for electrons": "an error in a change of 1.63 eV, against a bar of 0.50 and 1.60 for predicting no change"}}, "known_limit": "Against 12 measured cases on GaN and SiC, ten of this method's conduction edges were within about 0.8 eV, as often high as low. MgO's was about 3 eV too low, and that of an oxide of Al and Ti 1.5 eV too high. So a change in the barrier for electrons between insulators was no better than predicting none.", "caveats": ["By our own rule, a cell is partly crystallised if its cations' strongest Bragg peak is over half a perfect crystal's. Glassy ones have 0.15 to 0.4 of it, and some lie between.", "The hybrid's gaps of these glasses can miss those of real films by about 2 eV either way. Silica's is 9.9 eV against a measured 8.9 (Afanas'ev and Stesmans, 2000), and MgO's barriers on GaN are 2.3 eV for holes and 0.1 for electrons, against a measured 1.2 and 2.8 (Supardan and colleagues, 2019)."], "why_null": "On GaN, this method put the conduction edge about 3 eV too low for MgO, and 1.5 eV too high for an oxide of Al and Ti, so it gives no barrier for electrons for insulators like those.", "against_photoemission": "This very pair wasn't compared. In the check's TiO₂ on GaN, the insulator's conduction edge over the channel's valence edge is 0.53 eV above one group's measured value, and the barrier for holes is 0.34 eV above one group's measured value. Nitrogen moves the valence edge, and this design may miss by another amount.", "quench_ps": 13.8, "partly_crystallised": false, "strongest_bragg_peak_of_the_cations": 0.267, "barriers_ev": {"electrons": null, "holes": 0.034}, "r2scan_gap_at_one_k_point_ev": 1.741, "largest_force_left_ev_angstrom": 0.15, "structure_from_learned_potential": {"lattice_angstrom": [[9.567, 5.524, 0.0], [-9.567, 5.524, 0.0], [0.0, 0.0, 45.77]], "sites_fractional": [["Ga", 0.0038, 0.5004, 0.6126], ["Ga", 0.1648, 0.8322, 0.6113], ["Ga", 0.0049, 0.0046, 0.6153], ["Ga", 0.1679, 0.335, 0.6141], ["Ga", 0.3345, 0.6689, 0.6094], ["Ga", 0.3314, 0.1619, 0.6131], ["Ga", 0.5036, 0.5052, 0.6138], ["Ga", 0.6682, 0.8364, 0.6111], ["Ga", 0.4973, 0.9972, 0.6124], ["Ga", 0.6664, 0.3334, 0.6061], ["Ga", 0.8351, 0.6747, 0.613], ["Ga", 0.8358, 0.1688, 0.6152], ["N", 0.1644, 0.6657, 0.5969], ["N", 0.3339, 0.9985, 0.598], ["N", 0.1692, 0.1693, 0.5995], ["N", 0.3349, 0.4992, 0.5992], ["N", 0.5024, 0.8362, 0.5973], ["N", 0.4987, 0.334, 0.5998], ["N", 0.6683, 0.6695, 0.5981], ["N", 0.8383, 0.004, 0.5999], ["N", 0.667, 0.1664, 0.599], ["N", 0.8345, 0.5033, 0.6004], ["N", 0.001, 0.8385, 0.5981], ["N", 0.9997, 0.3321, 0.5994], ["Ga", 0.1662, 0.6668, 0.5553], ["Ga", 0.3333, 0.9996, 0.5559], ["Ga", 0.1661, 0.1664, 0.5568], ["Ga", 0.3331, 0.4989, 0.5564], ["Ga", 0.5005, 0.8339, 0.5553], ["Ga", 0.4979, 0.3333, 0.5559], ["Ga", 0.6669, 0.6671, 0.556], ["Ga", 0.8352, 0.0009, 0.5569], ["Ga", 0.6671, 0.1648, 0.5557], ["Ga", 0.8356, 0.5026, 0.5559], ["Ga", 0.0003, 0.835, 0.5562], ["Ga", 0.0001, 0.3326, 0.5567], ["N", 0.0, 0.5, 0.5423], ["N", 0.1667, 0.8333, 0.5423], ["N", 0.0, 0.0, 0.5423], ["N", 0.1667, 0.3333, 0.5423], ["N", 0.3333, 0.6667, 0.5423], ["N", 0.3333, 0.1667, 0.5423], ["N", 0.5, 0.5, 0.5423], ["N", 0.6667, 0.8333, 0.5423], ["N", 0.5, 0.0, 0.5423], ["N", 0.6667, 0.3333, 0.5423], ["N", 0.8333, 0.6667, 0.5423], ["N", 0.8333, 0.1667, 0.5423], ["Ga", 0.0, 0.5, 0.4995], ["Ga", 0.1667, 0.8333, 0.4995], ["Ga", 0.0, 0.0, 0.4995], ["Ga", 0.1667, 0.3333, 0.4995], ["Ga", 0.3333, 0.6667, 0.4995], ["Ga", 0.3333, 0.1667, 0.4995], ["Ga", 0.5, 0.5, 0.4995], ["Ga", 0.6667, 0.8333, 0.4995], ["Ga", 0.5, 0.0, 0.4995], ["Ga", 0.6667, 0.3333, 0.4995], ["Ga", 0.8333, 0.6667, 0.4995], ["Ga", 0.8333, 0.1667, 0.4995], ["N", 0.1667, 0.6667, 0.4855], ["N", 0.3333, 1.0, 0.4855], ["N", 0.1667, 0.1667, 0.4855], ["N", 0.3333, 0.5, 0.4855], ["N", 0.5, 0.8333, 0.4855], ["N", 0.5, 0.3333, 0.4855], ["N", 0.6667, 0.6667, 0.4855], ["N", 0.8333, 1.0, 0.4855], ["N", 0.6667, 0.1667, 0.4855], ["N", 0.8333, 0.5, 0.4855], ["N", 0.0, 0.8333, 0.4855], ["N", 1.0, 0.3333, 0.4855], ["Ga", 0.1667, 0.6667, 0.4428], ["Ga", 0.3333, 1.0, 0.4428], ["Ga", 0.1667, 0.1667, 0.4428], ["Ga", 0.3333, 0.5, 0.4428], ["Ga", 0.5, 0.8333, 0.4428], ["Ga", 0.5, 0.3333, 0.4428], ["Ga", 0.6667, 0.6667, 0.4428], ["Ga", 0.8333, 1.0, 0.4428], ["Ga", 0.6667, 0.1667, 0.4428], ["Ga", 0.8333, 0.5, 0.4428], ["Ga", 0.0, 0.8333, 0.4428], ["Ga", 1.0, 0.3333, 0.4428], ["N", 0.0, 0.5, 0.4288], ["N", 0.1667, 0.8333, 0.4288], ["N", 0.0, 0.0, 0.4288], ["N", 0.1667, 0.3333, 0.4288], ["N", 0.3333, 0.6667, 0.4288], ["N", 0.3333, 0.1667, 0.4288], ["N", 0.5, 0.5, 0.4288], ["N", 0.6667, 0.8333, 0.4288], ["N", 0.5, 0.0, 0.4288], ["N", 0.6667, 0.3333, 0.4288], ["N", 0.8333, 0.6667, 0.4288], ["N", 0.8333, 0.1667, 0.4288], ["Ga", 0.0, 0.5, 0.386], ["Ga", 0.1667, 0.8333, 0.386], ["Ga", 0.0, 0.0, 0.386], ["Ga", 0.1667, 0.3333, 0.386], ["Ga", 0.3333, 0.6667, 0.386], ["Ga", 0.3333, 0.1667, 0.386], ["Ga", 0.5, 0.5, 0.386], ["Ga", 0.6667, 0.8333, 0.386], ["Ga", 0.5, 0.0, 0.386], ["Ga", 0.6667, 0.3333, 0.386], ["Ga", 0.8333, 0.6667, 0.386], ["Ga", 0.8333, 0.1667, 0.386], ["N", 0.1667, 0.6667, 0.3721], ["N", 0.3333, 1.0, 0.3721], ["N", 0.1667, 0.1667, 0.3721], ["N", 0.3333, 0.5, 0.3721], ["N", 0.5, 0.8333, 0.3721], ["N", 0.5, 0.3333, 0.3721], ["N", 0.6667, 0.6667, 0.3721], ["N", 0.8333, 1.0, 0.3721], ["N", 0.6667, 0.1667, 0.3721], ["N", 0.8333, 0.5, 0.3721], ["N", 0.0, 0.8333, 0.3721], ["N", 1.0, 0.3333, 0.3721], ["H", 0.3333, 1.0, 0.3498], ["H", 0.1667, 0.1667, 0.3498], ["H", 0.3333, 0.5, 0.3498], ["H", 0.5, 0.8333, 0.3498], ["H", 0.6667, 0.6667, 0.3498], ["H", 0.6667, 0.1667, 0.3498], ["H", 0.8333, 0.5, 0.3498], ["H", 0.0, 0.8333, 0.3498], ["H", 1.0, 0.3333, 0.3498], ["Ga", 0.004, 0.5003, 0.9991], ["Ga", 0.1696, 0.8342, 0.0008], ["Ga", 0.0037, 0.0044, 0.9996], ["Ga", 0.1719, 0.336, 0.0012], ["Ga", 0.346, 0.6692, 0.9978], ["Ga", 0.332, 0.164, 0.0002], ["Ga", 0.5035, 0.4971, 0.9973], ["Ga", 0.6713, 0.8374, 0.0009], ["Ga", 0.4987, 0.0019, 0.0001], ["Ga", 0.6642, 0.3301, 0.0002], ["Ga", 0.8332, 0.668, 0.0071], ["Ga", 0.8331, 0.1701, 0.999], ["N", 0.1741, 0.6666, 0.012], ["N", 0.3331, 0.9995, 0.0153], ["N", 0.1675, 0.1678, 0.015], ["N", 0.3415, 0.5043, 0.0136], ["N", 0.5044, 0.8365, 0.014], ["N", 0.4991, 0.3315, 0.0138], ["N", 0.6669, 0.6686, 0.0148], ["N", 0.8364, 0.0045, 0.0137], ["N", 0.6681, 0.1679, 0.0145], ["N", 0.8342, 0.4998, 0.0134], ["N", 0.0005, 0.8348, 0.0148], ["N", 0.0014, 0.3334, 0.0138], ["Ga", 0.1685, 0.6665, 0.0558], ["Ga", 0.3339, 0.0006, 0.0571], ["Ga", 0.1671, 0.167, 0.057], ["Ga", 0.335, 0.5014, 0.0562], ["Ga", 0.5, 0.8337, 0.0565], ["Ga", 0.4994, 0.3332, 0.0564], ["Ga", 0.6647, 0.6666, 0.0575], ["Ga", 0.834, 0.0011, 0.0565], ["Ga", 0.6669, 0.1663, 0.0567], ["Ga", 0.8334, 0.4982, 0.0572], ["Ga", 0.0016, 0.8354, 0.0576], ["Ga", 0.0, 0.3326, 0.0564], ["N", 0.0, 0.5, 0.0707], ["N", 0.1667, 0.8333, 0.0707], ["N", 0.0, 0.0, 0.0707], ["N", 0.1667, 0.3333, 0.0707], ["N", 0.3333, 0.6667, 0.0707], ["N", 0.3333, 0.1667, 0.0707], ["N", 0.5, 0.5, 0.0707], ["N", 0.6667, 0.8333, 0.0707], ["N", 0.5, 0.0, 0.0707], ["N", 0.6667, 0.3333, 0.0707], ["N", 0.8333, 0.6667, 0.0707], ["N", 0.8333, 0.1667, 0.0707], ["Ga", 0.0, 0.5, 0.1135], ["Ga", 0.1667, 0.8333, 0.1135], ["Ga", 0.0, 0.0, 0.1135], ["Ga", 0.1667, 0.3333, 0.1135], ["Ga", 0.3333, 0.6667, 0.1135], ["Ga", 0.3333, 0.1667, 0.1135], ["Ga", 0.5, 0.5, 0.1135], ["Ga", 0.6667, 0.8333, 0.1135], ["Ga", 0.5, 0.0, 0.1135], ["Ga", 0.6667, 0.3333, 0.1135], ["Ga", 0.8333, 0.6667, 0.1135], ["Ga", 0.8333, 0.1667, 0.1135], ["N", 0.1667, 0.6667, 0.1275], ["N", 0.3333, 1.0, 0.1275], ["N", 0.1667, 0.1667, 0.1275], ["N", 0.3333, 0.5, 0.1275], ["N", 0.5, 0.8333, 0.1275], ["N", 0.5, 0.3333, 0.1275], ["N", 0.6667, 0.6667, 0.1275], ["N", 0.8333, 1.0, 0.1275], ["N", 0.6667, 0.1667, 0.1275], ["N", 0.8333, 0.5, 0.1275], ["N", 0.0, 0.8333, 0.1275], ["N", 1.0, 0.3333, 0.1275], ["Ga", 0.1667, 0.6667, 0.1702], ["Ga", 0.3333, 1.0, 0.1702], ["Ga", 0.1667, 0.1667, 0.1702], ["Ga", 0.3333, 0.5, 0.1702], ["Ga", 0.5, 0.8333, 0.1702], ["Ga", 0.5, 0.3333, 0.1702], ["Ga", 0.6667, 0.6667, 0.1702], ["Ga", 0.8333, 1.0, 0.1702], ["Ga", 0.6667, 0.1667, 0.1702], ["Ga", 0.8333, 0.5, 0.1702], ["Ga", 0.0, 0.8333, 0.1702], ["Ga", 1.0, 0.3333, 0.1702], ["N", 0.0, 0.5, 0.1842], ["N", 0.1667, 0.8333, 0.1842], ["N", 0.0, 0.0, 0.1842], ["N", 0.1667, 0.3333, 0.1842], ["N", 0.3333, 0.6667, 0.1842], ["N", 0.3333, 0.1667, 0.1842], ["N", 0.5, 0.5, 0.1842], ["N", 0.6667, 0.8333, 0.1842], ["N", 0.5, 0.0, 0.1842], ["N", 0.6667, 0.3333, 0.1842], ["N", 0.8333, 0.6667, 0.1842], ["N", 0.8333, 0.1667, 0.1842], ["Ga", 0.0, 0.5, 0.227], ["Ga", 0.1667, 0.8333, 0.227], ["Ga", 0.0, 0.0, 0.227], ["Ga", 0.1667, 0.3333, 0.227], ["Ga", 0.3333, 0.6667, 0.227], ["Ga", 0.3333, 0.1667, 0.227], ["Ga", 0.5, 0.5, 0.227], ["Ga", 0.6667, 0.8333, 0.227], ["Ga", 0.5, 0.0, 0.227], ["Ga", 0.6667, 0.3333, 0.227], ["Ga", 0.8333, 0.6667, 0.227], ["Ga", 0.8333, 0.1667, 0.227], ["N", 0.1667, 0.6667, 0.241], ["N", 0.3333, 1.0, 0.241], ["N", 0.1667, 0.1667, 0.241], ["N", 0.3333, 0.5, 0.241], ["N", 0.5, 0.8333, 0.241], ["N", 0.5, 0.3333, 0.241], ["N", 0.6667, 0.6667, 0.241], ["N", 0.8333, 1.0, 0.241], ["N", 0.6667, 0.1667, 0.241], ["N", 0.8333, 0.5, 0.241], ["N", 0.0, 0.8333, 0.241], ["N", 1.0, 0.3333, 0.241], ["H", 0.3333, 1.0, 0.2632], ["H", 0.1667, 0.1667, 0.2632], ["H", 0.3333, 0.5, 0.2632], ["H", 0.5, 0.8333, 0.2632], ["H", 0.6667, 0.6667, 0.2632], ["H", 0.6667, 0.1667, 0.2632], ["H", 0.8333, 0.5, 0.2632], ["H", 0.0, 0.8333, 0.2632], ["H", 1.0, 0.3333, 0.2632], ["O", 0.3385, 0.2877, 0.7035], ["O", 0.1567, 0.3208, 0.6544], ["O", 0.8019, 0.7928, 0.7609], ["O", 0.6476, 0.4165, 0.7243], ["N", 0.4843, 0.7933, 0.8582], ["Al", 0.6627, 0.0078, 0.668], ["O", 0.2951, 0.8208, 0.7], ["O", 0.8106, 0.1587, 0.6547], ["O", 0.1478, 0.8447, 0.9619], ["O", 0.2026, 0.1421, 0.9083], ["O", 0.4553, 0.6622, 0.6972], ["Al", 0.2179, 0.6581, 0.8291], ["N", 0.1496, 0.8185, 0.6522], ["O", 0.0758, 0.5453, 0.8056], ["Al", 0.4738, 0.2714, 0.7206], ["O", 0.6399, 0.8506, 0.8012], ["Ti", 0.1862, 0.6703, 0.669], ["Ti", 0.1072, 0.412, 0.8791], ["Ti", 0.8229, 0.4466, 0.8864], ["O", 0.2026, 0.3604, 0.962], ["Al", 0.1511, 0.3279, 0.7445], ["O", 0.8512, 0.718, 0.652], ["O", 0.0611, 0.9607, 0.8554], ["O", 0.4145, 0.7017, 0.9571], ["N", 0.7719, 0.2976, 0.7951], ["O", 0.9698, 0.7082, 0.8153], ["O", 0.3647, 0.742, 0.8051], ["O", 0.1783, 0.9742, 0.7005], ["Ti", 0.6641, 0.8746, 0.8843], ["Ti", 0.3264, 0.6649, 0.7233], ["O", 0.4154, 0.1796, 0.7553], ["O", 0.721, 0.5449, 0.8067], ["Ti", 0.2043, 0.3024, 0.9263], ["Ti", 0.1556, 0.9902, 0.943], ["O", 0.4878, 0.2947, 0.9121], ["O", 0.9859, 0.2917, 0.8522], ["Ti", 0.4345, 0.5951, 0.8629], ["O", 0.293, 0.7776, 0.9122], ["O", 0.5004, 0.5143, 0.7727], ["Al", 0.7175, 0.6448, 0.8845], ["O", 0.5114, 0.7605, 0.7492], ["O", 0.0016, 0.3478, 0.757], ["O", 0.1707, 0.206, 0.7635], ["Ti", 0.3648, 0.859, 0.8774], ["Ti", 0.4123, 0.3408, 0.8836], ["N", 0.0023, 0.0084, 0.9578], ["O", 0.5043, 0.2934, 0.8095], ["O", 0.9226, 0.8956, 0.8071], ["O", 0.2106, 0.7253, 0.7497], ["Ti", 0.1482, 0.8259, 0.7251], ["Ti", 0.8573, 0.5068, 0.8099], ["Ti", 0.8353, 0.5135, 0.7233], ["Al", 0.6074, 0.418, 0.9374], ["Al", 0.9179, 0.8062, 0.8417], ["O", 0.9853, 0.4785, 0.9598], ["Ti", 0.199, 0.0266, 0.8786], ["N", 0.5882, 0.6997, 0.9024], ["O", 0.8102, 0.0203, 0.7539], ["O", 0.2504, 0.0473, 0.8047], ["Al", 0.8169, 0.9457, 0.7887], ["O", 0.4753, 0.1353, 0.7003], ["N", 0.1997, 0.7608, 0.8574], ["Al", 0.0733, 0.7091, 0.8879], ["O", 0.6509, 0.3106, 0.9595], ["O", 0.6621, 0.963, 0.7042], ["O", 0.7359, 0.5307, 0.911], ["Al", 0.5402, 0.4709, 0.8072], ["N", 0.8123, 0.1605, 0.9561], ["O", 0.6928, 0.8359, 0.9593], ["O", 0.3254, 0.6837, 0.6486], ["Al", 0.5532, 0.672, 0.9428], ["Ti", 0.829, 0.1981, 0.7673], ["Ti", 0.3564, 0.0153, 0.6761], ["O", 0.3773, 0.0318, 0.8659], ["O", 0.4575, 0.5591, 0.8234], ["Ti", 0.387, 0.1268, 0.8288], ["O", 0.7591, 0.7878, 0.8587], ["Ti", 0.0119, 0.8399, 0.671], ["N", 0.0145, 0.5143, 0.8954], ["O", 0.8852, 0.3994, 0.7067], ["N", 0.0439, 0.2888, 0.9122], ["Ti", 0.9325, 0.3512, 0.9315], ["O", 0.8127, 0.3985, 0.8458], ["N", 0.3084, 0.4314, 0.8934], ["O", 0.5054, 0.001, 0.6532], ["O", 0.0286, 0.5011, 0.6525], ["O", 0.0356, 0.0139, 0.6565], ["N", 0.0751, 0.2551, 0.7071], ["Ti", 0.9365, 0.775, 0.778], ["O", 0.5687, 0.9508, 0.9098], ["Ti", 0.6, 0.6884, 0.6754], ["O", 0.7344, 0.7601, 0.7042], ["Ti", 0.5753, 0.1942, 0.7801], ["O", 0.1078, 0.9099, 0.7577], ["Ti", 0.1776, 0.2074, 0.6827], ["O", 0.8997, 0.673, 0.8721], ["N", 0.2655, 0.5235, 0.7554], ["Ti", 0.4337, 0.6276, 0.7794], ["Ti", 0.8201, 0.2179, 0.8327], ["O", 0.5007, 0.0499, 0.807], ["N", 0.5487, 0.5193, 0.9578], ["O", 0.5432, 0.5363, 0.6525], ["O", 0.6514, 0.8496, 0.6513], ["Al", 0.2346, 0.0969, 0.7688], ["Ti", 0.025, 0.3739, 0.6859], ["O", 0.6853, 0.0521, 0.8467], ["Ti", 0.8439, 0.0041, 0.9428], ["N", 0.1674, 0.5408, 0.7008], ["Ti", 0.5347, 0.8964, 0.8214], ["O", 0.5595, 0.4975, 0.866], ["O", 0.126, 0.8783, 0.9053], ["O", 0.2458, 0.5423, 0.8518], ["O", 0.985, 0.7056, 0.7055], ["N", 0.9229, 0.5767, 0.7617], ["O", 0.2981, 0.1389, 0.9609], ["O", 0.8337, 0.9801, 0.9047], ["N", 0.4912, 0.0052, 0.9595], ["O", 0.6529, 0.1454, 0.7517], ["Al", 0.4303, 0.8502, 0.9375], ["O", 0.3298, 0.1352, 0.6525], ["Ti", 0.6894, 0.8608, 0.7303], ["Ti", 0.0867, 0.5477, 0.7662], ["Ti", 0.6431, 0.145, 0.9391], ["O", 0.8628, 0.1246, 0.8022], ["O", 0.318, 0.2127, 0.8545], ["N", 0.7629, 0.2884, 0.9086]]}, "structure_after_r2scan": {"lattice_angstrom": [[9.567, 5.524, 0.0], [-9.567, 5.524, 0.0], [0.0, 0.0, 45.77]], "sites_fractional": [["Ga", 0.0026, 0.4991, 0.6126], ["Ga", 0.1631, 0.8307, 0.6116], ["Ga", 0.0034, 0.0034, 0.6153], ["Ga", 0.1658, 0.3334, 0.6144], ["Ga", 0.3336, 0.668, 0.6099], ["Ga", 0.33, 0.1607, 0.6136], ["Ga", 0.5019, 0.504, 0.6142], ["Ga", 0.6668, 0.8355, 0.6113], ["Ga", 0.4954, 0.9964, 0.6127], ["Ga", 0.6657, 0.3329, 0.6068], ["Ga", 0.8335, 0.6733, 0.613], ["Ga", 0.8334, 0.1672, 0.6155], ["N", 0.1639, 0.6649, 0.5971], ["N", 0.3324, 0.9976, 0.5982], ["N", 0.168, 0.1683, 0.5997], ["N", 0.333, 0.498, 0.5994], ["N", 0.5009, 0.8356, 0.5974], ["N", 0.4976, 0.3331, 0.6001], ["N", 0.6665, 0.6685, 0.5983], ["N", 0.837, 0.0031, 0.6], ["N", 0.6653, 0.1655, 0.5991], ["N", 0.8338, 0.5025, 0.6002], ["N", 0.9998, 0.8378, 0.5982], ["N", 0.998, 0.3305, 0.5994], ["Ga", 0.1663, 0.6669, 0.5555], ["Ga", 0.3332, 0.9995, 0.5561], ["Ga", 0.1661, 0.1665, 0.557], ["Ga", 0.3328, 0.4988, 0.5566], ["Ga", 0.5003, 0.8339, 0.5555], ["Ga", 0.4977, 0.3333, 0.5562], ["Ga", 0.6667, 0.6671, 0.5562], ["Ga", 0.8351, 0.0009, 0.5571], ["Ga", 0.6668, 0.1647, 0.556], ["Ga", 0.8354, 0.5024, 0.5561], ["Ga", 0.0003, 0.835, 0.5563], ["Ga", 0.9999, 0.3323, 0.5569], ["N", 0.0, 0.5, 0.5423], ["N", 0.1667, 0.8333, 0.5423], ["N", 0.0, 0.0, 0.5423], ["N", 0.1667, 0.3333, 0.5423], ["N", 0.3333, 0.6667, 0.5423], ["N", 0.3333, 0.1667, 0.5423], ["N", 0.5, 0.5, 0.5423], ["N", 0.6667, 0.8333, 0.5423], ["N", 0.5, 0.0, 0.5423], ["N", 0.6667, 0.3333, 0.5423], ["N", 0.8333, 0.6667, 0.5423], ["N", 0.8333, 0.1667, 0.5423], ["Ga", 0.0, 0.5, 0.4995], ["Ga", 0.1667, 0.8333, 0.4995], ["Ga", 0.0, 0.0, 0.4995], ["Ga", 0.1667, 0.3333, 0.4995], ["Ga", 0.3333, 0.6667, 0.4995], ["Ga", 0.3333, 0.1667, 0.4995], ["Ga", 0.5, 0.5, 0.4995], ["Ga", 0.6667, 0.8333, 0.4995], ["Ga", 0.5, 0.0, 0.4995], ["Ga", 0.6667, 0.3333, 0.4995], ["Ga", 0.8333, 0.6667, 0.4995], ["Ga", 0.8333, 0.1667, 0.4995], ["N", 0.1667, 0.6667, 0.4855], ["N", 0.3333, 1.0, 0.4855], ["N", 0.1667, 0.1667, 0.4855], ["N", 0.3333, 0.5, 0.4855], ["N", 0.5, 0.8333, 0.4855], ["N", 0.5, 0.3333, 0.4855], ["N", 0.6667, 0.6667, 0.4855], ["N", 0.8333, 1.0, 0.4855], ["N", 0.6667, 0.1667, 0.4855], ["N", 0.8333, 0.5, 0.4855], ["N", 0.0, 0.8333, 0.4855], ["N", 1.0, 0.3333, 0.4855], ["Ga", 0.1667, 0.6667, 0.4428], ["Ga", 0.3333, 1.0, 0.4428], ["Ga", 0.1667, 0.1667, 0.4428], ["Ga", 0.3333, 0.5, 0.4428], ["Ga", 0.5, 0.8333, 0.4428], ["Ga", 0.5, 0.3333, 0.4428], ["Ga", 0.6667, 0.6667, 0.4428], ["Ga", 0.8333, 1.0, 0.4428], ["Ga", 0.6667, 0.1667, 0.4428], ["Ga", 0.8333, 0.5, 0.4428], ["Ga", 0.0, 0.8333, 0.4428], ["Ga", 1.0, 0.3333, 0.4428], ["N", 0.0, 0.5, 0.4288], ["N", 0.1667, 0.8333, 0.4288], ["N", 0.0, 0.0, 0.4288], ["N", 0.1667, 0.3333, 0.4288], ["N", 0.3333, 0.6667, 0.4288], ["N", 0.3333, 0.1667, 0.4288], ["N", 0.5, 0.5, 0.4288], ["N", 0.6667, 0.8333, 0.4288], ["N", 0.5, 0.0, 0.4288], ["N", 0.6667, 0.3333, 0.4288], ["N", 0.8333, 0.6667, 0.4288], ["N", 0.8333, 0.1667, 0.4288], ["Ga", 0.0, 0.5, 0.386], ["Ga", 0.1667, 0.8333, 0.386], ["Ga", 0.0, 0.0, 0.386], ["Ga", 0.1667, 0.3333, 0.386], ["Ga", 0.3333, 0.6667, 0.386], ["Ga", 0.3333, 0.1667, 0.386], ["Ga", 0.5, 0.5, 0.386], ["Ga", 0.6667, 0.8333, 0.386], ["Ga", 0.5, 0.0, 0.386], ["Ga", 0.6667, 0.3333, 0.386], ["Ga", 0.8333, 0.6667, 0.386], ["Ga", 0.8333, 0.1667, 0.386], ["N", 0.1667, 0.6667, 0.3721], ["N", 0.3333, 1.0, 0.3721], ["N", 0.1667, 0.1667, 0.3721], ["N", 0.3333, 0.5, 0.3721], ["N", 0.5, 0.8333, 0.3721], ["N", 0.5, 0.3333, 0.3721], ["N", 0.6667, 0.6667, 0.3721], ["N", 0.8333, 1.0, 0.3721], ["N", 0.6667, 0.1667, 0.3721], ["N", 0.8333, 0.5, 0.3721], ["N", 0.0, 0.8333, 0.3721], ["N", 1.0, 0.3333, 0.3721], ["H", 0.3333, 1.0, 0.3498], ["H", 0.1667, 0.1667, 0.3498], ["H", 0.3333, 0.5, 0.3498], ["H", 0.5, 0.8333, 0.3498], ["H", 0.6667, 0.6667, 0.3498], ["H", 0.6667, 0.1667, 0.3498], ["H", 0.8333, 0.5, 0.3498], ["H", 0.0, 0.8333, 0.3498], ["H", 1.0, 0.3333, 0.3498], ["Ga", 0.0021, 0.4987, 0.999], ["Ga", 0.1665, 0.8323, 0.0007], ["Ga", 0.0009, 0.0024, 0.9998], ["Ga", 0.171, 0.3345, 0.0008], ["Ga", 0.3447, 0.6677, 0.998], ["Ga", 0.3286, 0.1606, 0.0002], ["Ga", 0.5026, 0.4951, 0.998], ["Ga", 0.6697, 0.8354, 0.0014], ["Ga", 0.4963, 0.9995, 0.0003], ["Ga", 0.6618, 0.3275, 0.9997], ["Ga", 0.831, 0.6662, 0.0062], ["Ga", 0.8313, 0.1682, 0.9988], ["N", 0.1724, 0.665, 0.012], ["N", 0.3304, 0.997, 0.0154], ["N", 0.1658, 0.1664, 0.0149], ["N", 0.3397, 0.5024, 0.0137], ["N", 0.503, 0.8348, 0.0143], ["N", 0.4968, 0.3281, 0.0139], ["N", 0.6656, 0.6673, 0.0152], ["N", 0.8344, 0.0033, 0.014], ["N", 0.6665, 0.1663, 0.0145], ["N", 0.8321, 0.498, 0.0132], ["N", 0.9981, 0.8331, 0.0149], ["N", 0.0006, 0.3318, 0.0136], ["Ga", 0.1684, 0.6664, 0.0557], ["Ga", 0.3335, 0.0003, 0.057], ["Ga", 0.1669, 0.1669, 0.0568], ["Ga", 0.3346, 0.501, 0.0561], ["Ga", 0.4999, 0.8335, 0.0566], ["Ga", 0.4991, 0.3326, 0.0563], ["Ga", 0.6649, 0.6666, 0.0575], ["Ga", 0.8338, 0.0011, 0.0565], ["Ga", 0.6667, 0.1663, 0.0566], ["Ga", 0.833, 0.4981, 0.0569], ["Ga", 0.0009, 0.8349, 0.0574], ["Ga", 0.9999, 0.3323, 0.0562], ["N", 0.0, 0.5, 0.0707], ["N", 0.1667, 0.8333, 0.0707], ["N", 0.0, 0.0, 0.0707], ["N", 0.1667, 0.3333, 0.0707], ["N", 0.3333, 0.6667, 0.0707], ["N", 0.3333, 0.1667, 0.0707], ["N", 0.5, 0.5, 0.0707], ["N", 0.6667, 0.8333, 0.0707], ["N", 0.5, 0.0, 0.0707], ["N", 0.6667, 0.3333, 0.0707], ["N", 0.8333, 0.6667, 0.0707], ["N", 0.8333, 0.1667, 0.0707], ["Ga", 0.0, 0.5, 0.1135], ["Ga", 0.1667, 0.8333, 0.1135], ["Ga", 0.0, 0.0, 0.1135], ["Ga", 0.1667, 0.3333, 0.1135], ["Ga", 0.3333, 0.6667, 0.1135], ["Ga", 0.3333, 0.1667, 0.1135], ["Ga", 0.5, 0.5, 0.1135], ["Ga", 0.6667, 0.8333, 0.1135], ["Ga", 0.5, 0.0, 0.1135], ["Ga", 0.6667, 0.3333, 0.1135], ["Ga", 0.8333, 0.6667, 0.1135], ["Ga", 0.8333, 0.1667, 0.1135], ["N", 0.1667, 0.6667, 0.1275], ["N", 0.3333, 1.0, 0.1275], ["N", 0.1667, 0.1667, 0.1275], ["N", 0.3333, 0.5, 0.1275], ["N", 0.5, 0.8333, 0.1275], ["N", 0.5, 0.3333, 0.1275], ["N", 0.6667, 0.6667, 0.1275], ["N", 0.8333, 1.0, 0.1275], ["N", 0.6667, 0.1667, 0.1275], ["N", 0.8333, 0.5, 0.1275], ["N", 0.0, 0.8333, 0.1275], ["N", 1.0, 0.3333, 0.1275], ["Ga", 0.1667, 0.6667, 0.1702], ["Ga", 0.3333, 1.0, 0.1702], ["Ga", 0.1667, 0.1667, 0.1702], ["Ga", 0.3333, 0.5, 0.1702], ["Ga", 0.5, 0.8333, 0.1702], ["Ga", 0.5, 0.3333, 0.1702], ["Ga", 0.6667, 0.6667, 0.1702], ["Ga", 0.8333, 1.0, 0.1702], ["Ga", 0.6667, 0.1667, 0.1702], ["Ga", 0.8333, 0.5, 0.1702], ["Ga", 0.0, 0.8333, 0.1702], ["Ga", 1.0, 0.3333, 0.1702], ["N", 0.0, 0.5, 0.1842], ["N", 0.1667, 0.8333, 0.1842], ["N", 0.0, 0.0, 0.1842], ["N", 0.1667, 0.3333, 0.1842], ["N", 0.3333, 0.6667, 0.1842], ["N", 0.3333, 0.1667, 0.1842], ["N", 0.5, 0.5, 0.1842], ["N", 0.6667, 0.8333, 0.1842], ["N", 0.5, 0.0, 0.1842], ["N", 0.6667, 0.3333, 0.1842], ["N", 0.8333, 0.6667, 0.1842], ["N", 0.8333, 0.1667, 0.1842], ["Ga", 0.0, 0.5, 0.227], ["Ga", 0.1667, 0.8333, 0.227], ["Ga", 0.0, 0.0, 0.227], ["Ga", 0.1667, 0.3333, 0.227], ["Ga", 0.3333, 0.6667, 0.227], ["Ga", 0.3333, 0.1667, 0.227], ["Ga", 0.5, 0.5, 0.227], ["Ga", 0.6667, 0.8333, 0.227], ["Ga", 0.5, 0.0, 0.227], ["Ga", 0.6667, 0.3333, 0.227], ["Ga", 0.8333, 0.6667, 0.227], ["Ga", 0.8333, 0.1667, 0.227], ["N", 0.1667, 0.6667, 0.241], ["N", 0.3333, 1.0, 0.241], ["N", 0.1667, 0.1667, 0.241], ["N", 0.3333, 0.5, 0.241], ["N", 0.5, 0.8333, 0.241], ["N", 0.5, 0.3333, 0.241], ["N", 0.6667, 0.6667, 0.241], ["N", 0.8333, 1.0, 0.241], ["N", 0.6667, 0.1667, 0.241], ["N", 0.8333, 0.5, 0.241], ["N", 0.0, 0.8333, 0.241], ["N", 1.0, 0.3333, 0.241], ["H", 0.3333, 1.0, 0.2632], ["H", 0.1667, 0.1667, 0.2632], ["H", 0.3333, 0.5, 0.2632], ["H", 0.5, 0.8333, 0.2632], ["H", 0.6667, 0.6667, 0.2632], ["H", 0.6667, 0.1667, 0.2632], ["H", 0.8333, 0.5, 0.2632], ["H", 0.0, 0.8333, 0.2632], ["H", 1.0, 0.3333, 0.2632], ["O", 0.3234, 0.2774, 0.7039], ["O", 0.1468, 0.3154, 0.6546], ["O", 0.7806, 0.7784, 0.7612], ["O", 0.6317, 0.4025, 0.7248], ["N", 0.4696, 0.7821, 0.8593], ["Al", 0.6556, 0.0039, 0.6682], ["O", 0.2833, 0.8111, 0.7006], ["O", 0.8042, 0.1553, 0.6549], ["O", 0.1334, 0.8337, 0.9621], ["O", 0.1834, 0.129, 0.9088], ["O", 0.4511, 0.6661, 0.6987], ["Al", 0.1971, 0.6423, 0.8285], ["N", 0.1474, 0.8157, 0.6525], ["O", 0.0541, 0.5313, 0.8053], ["Al", 0.4572, 0.2599, 0.7211], ["O", 0.6234, 0.8365, 0.8023], ["Ti", 0.1839, 0.6662, 0.6689], ["Ti", 0.0884, 0.4, 0.8785], ["Ti", 0.8051, 0.4311, 0.8859], ["O", 0.2036, 0.3538, 0.9617], ["Al", 0.133, 0.3153, 0.7448], ["O", 0.8482, 0.7127, 0.652], ["O", 0.0441, 0.9475, 0.8556], ["O", 0.4129, 0.6962, 0.9578], ["N", 0.752, 0.2844, 0.7945], ["O", 0.9498, 0.6949, 0.8146], ["O", 0.3467, 0.7269, 0.8057], ["O", 0.1677, 0.9638, 0.7005], ["Ti", 0.6562, 0.8613, 0.8846], ["Ti", 0.3132, 0.659, 0.7245], ["O", 0.3951, 0.1654, 0.7554], ["O", 0.7013, 0.5314, 0.8065], ["Ti", 0.1951, 0.2951, 0.9255], ["Ti", 0.1456, 0.9809, 0.943], ["O", 0.4668, 0.2891, 0.9135], ["O", 0.9634, 0.2784, 0.8526], ["Ti", 0.4149, 0.5822, 0.8617], ["O", 0.2898, 0.7688, 0.9128], ["O", 0.4802, 0.4981, 0.7722], ["Al", 0.7039, 0.6335, 0.8841], ["O", 0.4911, 0.7495, 0.7507], ["O", 0.9828, 0.3339, 0.7569], ["O", 0.1506, 0.1922, 0.7636], ["Ti", 0.345, 0.8438, 0.8773], ["Ti", 0.4039, 0.3343, 0.8826], ["N", 0.9948, 0.0029, 0.9582], ["O", 0.4859, 0.2783, 0.8095], ["O", 0.9062, 0.8849, 0.8067], ["O", 0.1936, 0.7121, 0.7497], ["Ti", 0.1326, 0.8136, 0.7256], ["Ti", 0.8348, 0.4897, 0.8095], ["Ti", 0.8196, 0.5052, 0.7223], ["Al", 0.5979, 0.4077, 0.9377], ["Al", 0.9015, 0.7955, 0.8411], ["O", 0.9781, 0.4706, 0.9601], ["Ti", 0.1832, 0.0175, 0.8786], ["N", 0.5839, 0.6918, 0.9035], ["O", 0.7884, 0.0035, 0.7535], ["O", 0.2286, 0.0343, 0.805], ["Al", 0.7967, 0.9304, 0.7881], ["O", 0.4629, 0.1254, 0.7012], ["N", 0.1813, 0.7447, 0.8573], ["Al", 0.0523, 0.6972, 0.8869], ["O", 0.6429, 0.301, 0.9594], ["O", 0.6477, 0.9533, 0.7042], ["O", 0.722, 0.5169, 0.9103], ["Al", 0.5205, 0.4542, 0.8064], ["N", 0.8065, 0.1547, 0.9561], ["O", 0.6903, 0.8329, 0.9601], ["O", 0.3258, 0.6812, 0.6491], ["Al", 0.5527, 0.6675, 0.9436], ["Ti", 0.8084, 0.1835, 0.7668], ["Ti", 0.3467, 0.0079, 0.6764], ["O", 0.3612, 0.0189, 0.866], ["O", 0.4369, 0.5407, 0.8228], ["Ti", 0.3677, 0.1113, 0.8286], ["O", 0.7432, 0.7782, 0.8584], ["Ti", 0.0073, 0.8352, 0.6709], ["N", 0.9973, 0.5031, 0.8954], ["O", 0.8759, 0.3956, 0.7063], ["N", 0.0338, 0.2841, 0.9125], ["Ti", 0.9213, 0.3452, 0.9314], ["O", 0.7932, 0.3863, 0.8451], ["N", 0.2986, 0.423, 0.8927], ["O", 0.4987, 0.9971, 0.6535], ["O", 0.0254, 0.4997, 0.6523], ["O", 0.0291, 0.0093, 0.6565], ["N", 0.0601, 0.2453, 0.7069], ["Ti", 0.9175, 0.762, 0.7781], ["O", 0.5715, 0.9473, 0.9118], ["Ti", 0.5882, 0.6861, 0.6754], ["O", 0.7226, 0.7503, 0.704], ["Ti", 0.5548, 0.1778, 0.7796], ["O", 0.0909, 0.8978, 0.7576], ["Ti", 0.1647, 0.1995, 0.6826], ["O", 0.8836, 0.6649, 0.8716], ["N", 0.2467, 0.5106, 0.7556], ["Ti", 0.4132, 0.6108, 0.7797], ["Ti", 0.8, 0.2045, 0.8318], ["O", 0.4788, 0.034, 0.8066], ["N", 0.5544, 0.5187, 0.959], ["O", 0.5336, 0.5322, 0.6531], ["O", 0.6474, 0.8485, 0.6513], ["Al", 0.2148, 0.0835, 0.769], ["Ti", 0.0175, 0.369, 0.6855], ["O", 0.665, 0.0422, 0.8463], ["Ti", 0.8378, 0.9982, 0.9422], ["N", 0.1606, 0.5339, 0.7003], ["Ti", 0.517, 0.8833, 0.8215], ["O", 0.5487, 0.4895, 0.8652], ["O", 0.1169, 0.8665, 0.9051], ["O", 0.2278, 0.5281, 0.8511], ["O", 0.9724, 0.6985, 0.705], ["N", 0.9059, 0.5656, 0.7606], ["O", 0.2883, 0.1252, 0.9612], ["O", 0.8283, 0.9716, 0.9043], ["N", 0.4824, 0.9959, 0.9599], ["O", 0.6298, 0.1237, 0.7518], ["Al", 0.4274, 0.8427, 0.9376], ["O", 0.323, 0.1299, 0.6528], ["Ti", 0.6675, 0.8445, 0.73], ["Ti", 0.0653, 0.533, 0.7659], ["Ti", 0.6346, 0.1279, 0.9386], ["O", 0.8421, 0.1099, 0.8016], ["O", 0.3023, 0.1999, 0.8548], ["N", 0.7478, 0.2761, 0.9084]]}, "definitions": "The barrier for holes is the channel's valence edge less the insulator's, and that for electrons is the insulator's conduction edge less the channel's. By our own rule, the glass's valence edge passes over one filled level for every 20 anions, which in oxides usually puts it 0.2 to 0.7 eV under the highest, and with nitrogen can put it further. Its conduction edge passes over up to as many empty levels that are spread over fewer than ten atoms.", "run_times": ["r²SCAN and HSE06 on the channel's crystal (4 atoms): 11 s on 16 vCPUs (Intel Xeon).", "melt, quench and vibrations of the glass with PET-MAD, 6 runs (110 atoms): 1,560 to 2,005 s each on 4 vCPUs (AMD EPYC).", "r²SCAN relaxation of the glass in the DFT code, 6 runs (110 atoms): 157 to 852 s each on 16 vCPUs (AMD EPYC).", "levels of the glass in the DFT code, once with HSE06 and twice with dielectric-dependent PBE0, 6 runs (110 atoms): 272 to 704 s each on 16 vCPUs (AMD EPYC, Intel Xeon).", "melt and quench of the insulator on the channel with PET-MAD, 10 runs (294 atoms): 1,050 to 2,943 s each on 16 vCPUs (AMD EPYC).", "r²SCAN relaxation of the stack in the DFT code, 10 runs (384 atoms): 366 to 888 s each on 16 vCPUs (AMD EPYC, Intel Xeon)."]}